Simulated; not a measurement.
{"series": "Crystals of Al with 1 ligand bound by 1 N, 3 ligands bound by 1 O", "what_changes": "the ligands, or the crystal's form", "about": "These values are gathered from the members' own records, and the series may have further members that aren't given here. A pair of members is compared in the methods that have both. The methods disagree on it if two put it in opposite orders, each by more than any stated margin, and it's otherwise too close to tell if one is within that margin. Signs are counted likewise. A percentage is null where the mean size is within the margin. Agreement between methods doesn't show that they're right.", "quantities": [{"quantity": "the static energy of sublimation, in kJ/mol", "methods_and_checks": ["Plane-wave PAW DFT in VASP 6.6.1, at 520 eV, without spin–orbit coupling. rev-vdW-DF2 relaxed the crystal, with its cell and in its starting symmetry unless a mode at Γ proved clearly unstable, and the free molecule. r²SCAN-D4, r²SCAN+rVV10 and, in all but the dearest crystals, PBE0-D4 are single points on those structures. The compound is taken to stay this crystal and to evaporate whole: melting, other crystal forms, the loss of a ligand and decomposition weren't calculated, so a value doesn't show that it can be sublimed. In a check against measurements, rev-vdW-DF2 met our marks for enthalpies and temperatures, but missed our mark for changes between like compounds. They're mostly halides, carbonyls, cyclopentadienyls and β-diketonates, with no amide or alkoxide. Some vibrations, single points and gases' shapes were redone after its first scores. On 69 measured crystals the enthalpy's mean error was 13% in rev-vdW-DF2, 13% in r²SCAN-D4, 19% in r²SCAN+rVV10 and 11% in PBE0-D4, with biases of +8%, +3%, +17% and +3%. Part of that is the measurements', as two of one compound differ by 13% on average, in the 39 that have several. In rev-vdW-DF2 the change between 92 like pairs was off by 14 kJ/mol (81% of its mean size), with the right sign in 40 of the 53 changes of 10 kJ/mol or more. On 29, the kelvins at which a measured pressure is reached were off by 8%, 12%, 8% and 12%, in that order of methods, and the pressures by a mean 1.0, 1.6, 1.0 and 1.7 powers of ten. For the 16 metal-organics, hypothetical packings included, log10 of the calculated pressure over the measured one averaged +1.2, +1.9, +0.1 and +2.4, and 9 M(acac)3's entropies of sublimation were 12 to 20% too high, which r²SCAN+rVV10's high enthalpies offset. Hypothetical packings were off by 24% in 25 enthalpies and 15% in 6 temperatures, in rev-vdW-DF2. The worst temperature, ZrBr4's, was off by -44%."], "members": [{"member": "Al(OtBu)3(C2H7N) (OtBu is CC(C)(C)[O-]; C2H7N is CNC) in P2_1/c, hypothetical, packed as its analogue in COD 4000052", "rev-vdW-DF2": 120.2, "r²SCAN-D4": 105.9, "r²SCAN+rVV10": 121.3, "PBE0-D4": 101.9}, {"member": "Al(C9H19N)(C3HF6O)3 (C9H19N is CC1(C)CCCC(C)(C)N1; C3HF6O is [O-]C(C(F)(F)F)C(F)(F)F) in P2_1/c, hypothetical, packed as its analogue in COD 4322264", "rev-vdW-DF2": 133.4, "r²SCAN-D4": 123.4, "r²SCAN+rVV10": 155.1, "PBE0-D4": 108.2}], "agreement": {"margin": 2.0, "all methods": {"on_each_member's_sign": {"agree": 2, "disagree": 0}, "on_each_pair's_order": {"agree": 1, "disagree": 0}}, "r²SCAN-D4 against rev-vdW-DF2": {"on_each_member's_sign": {"agree": 2, "disagree": 0}, "on_each_pair's_order": {"agree": 1, "disagree": 0}, "mean_difference": -12.1, "mean_absolute_difference_as_percent_of_the_mean_size": 9.6, "mean_absolute_difference_in_changes_between_members_as_percent_of_their_mean_size": 32.6}, "r²SCAN+rVV10 against rev-vdW-DF2": {"on_each_member's_sign": {"agree": 2, "disagree": 0}, "on_each_pair's_order": {"agree": 1, "disagree": 0}, "mean_difference": 11.4, "mean_absolute_difference_as_percent_of_the_mean_size": 9.0, "mean_absolute_difference_in_changes_between_members_as_percent_of_their_mean_size": 156.1}, "PBE0-D4 against rev-vdW-DF2": {"on_each_member's_sign": {"agree": 2, "disagree": 0}, "on_each_pair's_order": {"agree": 1, "disagree": 0}, "mean_difference": -21.8, "mean_absolute_difference_as_percent_of_the_mean_size": 17.2, "mean_absolute_difference_in_changes_between_members_as_percent_of_their_mean_size": 52.3}}}]}